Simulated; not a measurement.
{"formula": "La3Ag2", "space_group": "P4/mmm", "property": "magnetic ground state among collinear orders", "method": {"name": "r²SCAN", "program": "dft", "known_error": "On metals with no moment on V to Ni or in an f shell in our tests, it told rightly whether a magnet has a net moment or is an antiferromagnet in 4 of 7, gave moments to 7 of 18 that have no magnetic order, and made weak magnets' moments several times too large. Its competing phases and elements may have used any of our builds. Put on one zero, their energies agreed within 0.13 meV per atom in nine of ten, but about one magnetic run in fifty ended in another state."}, "notes": ["The moments are spins alone, and a site's is that within a sphere whose radius is about 0.4 of its atom's shortest bond.", "A label such as La4 counts that element's sites, in the structure's order.", "r²SCAN can give a metal moments that are too large, or that the real one lacks, and can choose the wrong order."], "caution": "Some of these results are doubtful; see the notes after them.", "structure": {"cell": {"a": 3.832, "c": 20.391}, "sites": [["La", "1a", 0, 0, 0], ["La", "1d", 0.5, 0.5, 0.5], ["La", "2g", 0, 0, 0.1856], ["La", "2g", 0, 0, 0.3708], ["Ag", "2h", 0.5, 0.5, 0.0931], ["Ag", "2h", 0.5, 0.5, 0.279]], "relaxed_in": "r²SCAN", "starting_structure": "a calculated one from the Alexandria database"}, "values": {"magnetic_order": "antiferromagnetic", "kind_of_order_is_decided_in_this_method": true, "net_moment_μB_per_formula_unit": 0.0, "site_moments_μB": {"La4": [0.29, -0.29]}, "list_of_orders": [{"order": "weak moments", "energy_meV_per_magnetic_atom": -30}, {"order": "parallel spins (0.2 μB on only 1/3 of the La)", "energy_meV_per_magnetic_atom": 0}, {"order": "no moments", "energy_meV_per_magnetic_atom": 0.8}]}, "ground_state": {"method": "r²SCAN", "program": "dft", "energy_above_hull_meV_per_atom": 4}, "notes_on_the_results": {"notes": ["By their coarse meshes of k-points, the list's energies can be several meV off.", "Spins are parallel out to 3.83 Å, and opposed in all of the La4–La4 pairs at 5.27 Å and in none at 5.42 Å. The spins form (001) layers 5.3 to 15.1 Å apart, two up and two down.", "This is the lowest state found from eight collinear starts. The list's distances and energies, per magnetic atom, are from rougher runs with fewer k-points, on the structure relaxed from parallel spins. With the two compared states relaxed and with the full k-points, this state lies 54 meV per magnetic atom below parallel spins. The atoms that count as magnetic here are 1/3 of the La."]}}